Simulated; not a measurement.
{"formula": "SrEuBr4", "space_group": "P2/m", "property": "band gap", "method": {"name": "HSE06, without phonons or spin–orbit coupling", "program": "our DFT code", "known_error": "In our tests on three rock-salt chalcogenides of divalent europium, HSE06's gap was 1 to 1.5 eV narrower than the measured one, and we have no test on its other compounds."}, "notes": ["With divalent europium this gap depends on the code: VASP's is usually about 0.3 eV narrower than our DFT code's.", "HSE06 with spin–orbit coupling isn't set up here for magnets.", "The remaining notes are on the crystal's structure and ground state.", "r²SCAN can make the volume of a compound of divalent Eu 5% too small.", "r²SCAN puts europium's filled 4f states too high, so the real gap may be much wider than r²SCAN's.", "r²SCAN+rVV10 can choose the wrong magnetic order, or give one to a crystal that really has none."], "caution": "The crystal's structure or ground state is in some doubt; see the notes after the results.", "structure": {"cell": {"a": 6.329, "b": 4.603, "c": 7.979, "beta": 114.86}, "sites": [["Sr", "1a", 0, 0, 0], ["Eu", "1f", 0, 0.5, 0.5], ["Br", "2m", 0.2597, 0, 0.751], ["Br", "2n", 0.2592, 0.5, 0.2554]], "relaxed_in": "r²SCAN+rVV10", "starting_structure": "a calculated one from the Alexandria database"}, "values": {"band_gap_eV": 3.44, "gap_type": "direct", "valence_top_at": "Γ", "conduction_bottom_at": "Γ", "least_direct_gap_eV": 3.44, "band_gap_with_spin_orbit_eV": null}, "ground_state": {"method": "r²SCAN+rVV10", "program": "our DFT code", "energy_above_hull_meV_per_atom": 57, "band_gap_eV": 1.36, "magnetic_order": "ferromagnetic", "kind_of_order_is_decided_in_this_method": false}, "notes_on_the_results": {"notes": ["Both edges belong to the majority spin.", "The remaining notes are on the crystal's structure and ground state.", "The magnetic order is undecided, since the lowest states are too close to rank with confidence.", "The gap depends on the order: in r²SCAN+rVV10 and on the same k-points, another state, with opposed spins and no net moment, has a gap that is 0.11 eV wider."]}, "run_times": {"this_property": ["Our DFT code, HSE06 single point with band energies (6 atoms, 36 k-points, bands at 5 k-points, spin-polarised): 26 s on 16 vCPUs (Intel Xeon)."]}}